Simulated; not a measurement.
{"formula": "ZrSb", "space_group": "P6_3/mmc", "property": "orbital make-up of the electronic states", "method": {"name": "r²SCAN+rVV10, with Löwdin's projections of the states", "program": "our DFT code", "known_error": "In our tests on 61 crystals, our DFT code and VASP agreed within 0.05 eV on a centre and 1 point on a share nine times in ten, but another choice of orbitals often changes a share by 10 to 60% of itself, and typically moves a centre by 0.1 eV, or by 0.3 for an early metal's d and 0.7 for a metal's p."}, "notes": ["Our DFT code projects the states on free atoms' orbitals, made orthogonal by Löwdin's method, and our own script averages over energy, so counts and shares are approximate.", "A shell's centre is the mean energy of the middle 80% of its filled states, over all its element's atoms, and its marks are the means around their 10% and 90% points. Its count includes its share of the bonds, so a formally empty shell has one too.", "Energies are from the Fermi level, and states are counted down to −17 eV. A shell may have gaps between its marks, so its centre is a mean and needn't be a level. Weight in a distant band can pull a mark far out, and the centre too.", "Densities of states are of both spins, and are converged to about 5%, except beside narrow peaks and in dips. Those at the Fermi level are averaged over about 0.1 eV, so beside a steep edge they take in its tail.", "The rest of the states lies in shells that aren't named, such as most elements' outer s, or in no orbital, as between the atoms. Most metals' empty p shells aren't projected on, so their neighbours' counts and shares take in part of that weight.", "These states are calculated without spin–orbit coupling, which would split Sb 5p."], "structure": {"cell": {"a": 4.106, "c": 13.561}, "sites": [["Zr", "4f", "1/3", "2/3", 0.6179], ["Sb", "2a", 0, 0, 0], ["Sb", "2c", "1/3", "2/3", 0.25]], "relaxed_in": "r²SCAN+rVV10", "starting_structure": "a calculated one from the Open Quantum Materials Database"}, "values": {"filled_shells": {"Zr 4d": {"electrons_per_atom": 3.2, "centre_eV": -2.61, "lower_mark_eV": null, "upper_mark_eV": -0.4}, "Sb 5s": {"electrons_per_atom": 1.5, "centre_eV": -10.11, "lower_mark_eV": -10.9, "upper_mark_eV": -8.8}, "Sb 5p": {"electrons_per_atom": 3.7, "centre_eV": -3.43, "lower_mark_eV": -5.0, "upper_mark_eV": -2.0}}, "states_at_the_fermi_level_per_eV_per_atom": 0.39, "mean_states_per_eV_per_atom_in_ranges_from_the_fermi_level": {"−1.5 to 0 eV": 0.37, "−0.3 to 0 eV": 0.37, "0 to 0.3 eV": 0.42, "0 to 1.5 eV": 0.86}, "shares_at_the_fermi_level_percent": {"Zr 4d": 90, "Sb 5p": 5, "the rest": 5}, "states_at_the_fermi_level_per_eV_per_atom_of_its_element": {"Zr 4d": 0.71, "Sb 5s": 0.003, "Sb 5p": 0.042}}, "ground_state": {"method": "r²SCAN+rVV10", "program": "our DFT code", "energy_above_hull_meV_per_atom": 32, "magnetic_order": "none"}, "notes_on_the_results": {"notes": ["Part of Zr 4d lies far down, among the s bands, which pull its lower mark down to −6.7 eV, so that isn't given as a value.", "Within 1.5 eV of the Fermi level the density of states, per eV and atom and averaged over about 0.1 eV, is highest (1.57) at the upper end of that range. Within 1.5 eV of the Fermi level it is lowest (0.20) at −1.35 eV.", "The remaining notes are on the crystal's structure and ground state.", "The crystal lies 32 meV per atom above another structure of this formula, one from the Materials Project in space group Cmcm."]}, "run_times": {"this_property": ["Our DFT code, r²SCAN+rVV10 single point with density of states (8 atoms, 300 k-points, 1,620-point k-mesh for the density of states): 20 s on 16 vCPUs (Intel Xeon)."]}}